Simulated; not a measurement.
{"formula": "CrRhCl6", "space_group": "C2", "property": "electric field gradients and quadrupole couplings", "method": {"name": "r²SCAN+U+rVV10 (U = 1 eV on Cr)", "program": "dft", "known_error": "In our tests on 74 crystals, none a known magnet or with a U, 83 quadrupole couplings lay typically 10% from the measured ones, but small ones can be far off, and in four salts with nearly degenerate d orbitals Fe's Mössbauer splittings were mostly 1.6 to 3 times too large."}, "notes": ["The gradients are for atoms at rest. Vzz is the tensor's principal value of largest size. A coupling is the size of eQVzz/h, for the isotope's tabulated quadrupole moment Q (Stone, IAEA, INDC(NDS)-0833, 2021). A site's number counts its element's sites in the structure's order.", "The gradients are those of the magnetic state, whose order, uneven filling of the orbitals or slight distortion can give a site a gradient or an asymmetry that the structure's symmetry forbids. Where it makes a site's atoms differ, the largest is given. An NQR line leaves out the hyperfine field of that order, which would split it.", "The remaining notes are on the crystal's structure and ground state.", "In our tests on five chlorides and bromides, the gap in r²SCAN with a U was up to 1.5 eV too narrow.", "r²SCAN+U+rVV10 can choose the wrong magnetic order, or give one to a crystal that really has none."], "caution": "The crystal's structure or ground state is in some doubt; see the notes after the results.", "structure": {"cell": {"a": 5.947, "b": 10.295, "c": 6.054, "beta": 108.37}, "sites": [["Cr", "2a", 0, 0, 0], ["Rh", "2a", 0, 0.3332, 0], ["Cl", "4c", 0.2236, 0.167, 0.2335], ["Cl", "4c", 0.2516, 0.9914, 0.7685], ["Cl", "4c", 0.2503, 0.3414, 0.7686]], "relaxed_in": "r²SCAN+U+rVV10 (U = 1 eV on Cr)", "starting_structure": "a calculated one from the Open Quantum Materials Database"}, "values": {"sites": {"Cr": {"Vzz_1e21_V_per_m2": 0.51, "asymmetry": 0.08, "isotope": "53Cr", "quadrupole_coupling_size_MHz": 1.86, "highest_NQR_line_MHz": 0.933}, "Rh": {"Vzz_1e21_V_per_m2": -0.159, "asymmetry": 0.77}, "Cl1": {"Vzz_1e21_V_per_m2": -17.1, "asymmetry": 0.68, "Vzz_axis": "at 89° to its shortest bond (to Rh)", "isotope": "35Cl", "quadrupole_coupling_size_MHz": 33.8, "highest_NQR_line_MHz": 18.2}, "Cl2": {"Vzz_1e21_V_per_m2": -17.2, "asymmetry": 0.69, "Vzz_axis": "at 89° to its shortest bond (to Rh)", "isotope": "35Cl", "quadrupole_coupling_size_MHz": 34.0, "highest_NQR_line_MHz": 18.3}, "Cl3": {"Vzz_1e21_V_per_m2": -17.3, "asymmetry": 0.69, "Vzz_axis": "at 89° to its shortest bond (to Rh)", "isotope": "35Cl", "quadrupole_coupling_size_MHz": 34.1, "highest_NQR_line_MHz": 18.3}}}, "ground_state": {"method": "r²SCAN+U+rVV10", "program": "dft", "energy_above_hull_meV_per_atom": 4, "magnetic_order": "ferromagnetic", "kind_of_order_is_decided_in_this_method": false}, "notes_on_the_results": {"notes": ["By Löwdin's projections, Cl1's p orbital along the axis of Vzz holds 1.96 electrons, and the two across it 1.69 each on average; Cl2's p orbital along the axis of Vzz holds 1.96 electrons, and the two across it 1.69 each on average; Cl3's p orbital along the axis of Vzz holds 1.96 electrons, and the two across it 1.69 each on average. These counts move charge from anions to cations, so they compare only between sites with like neighbours, and to about 0.03 electron. In our tests such counts followed large changes of a gradient, but not always those of about 10%.", "The remaining notes are on the crystal's structure and ground state.", "The magnetic order is undecided, since the lowest states are too close to rank with confidence."]}, "run_times": {"this_property": ["r²SCAN+U+rVV10 single point with electric field gradients (8 atoms, 240 k-points, spin-polarised): 12 s on 16 vCPUs (AMD EPYC).", "r²SCAN+U+rVV10 single point (8 atoms, 240 k-points, spin-polarised): 26 s on 16 vCPUs (Intel Xeon).", "Together these used 10 vCPU-minutes."]}}